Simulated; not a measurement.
{"formula": "Ag8Zn", "space_group": "I4/mmm", "property": "Bader charges", "method": {"name": "r²SCAN, with Bader's analysis of the density", "program": "our DFT code", "known_error": "In our tests on over 100 crystals, our DFT code's and VASP's mean charges of an element differed by 0.01 e in the median, and by about 0.3 e at most, in perchlorates, where our DFT code's match a calculation with all the electrons."}, "notes": ["A Bader charge is not an oxidation state: in a salt it's usually smaller, and in an alloy it also counts how the atoms share the space.", "Our own script averages the atoms' charges, and gives any maximum of the density on a bond between two like atoms of a non-metal or metalloid to those atoms.", "Electrons between the atoms, as in an electride, count as an atom's unless the density has a maximum there."], "values": {"mean_charges_e": {"Ag": -0.04, "Zn": 0.33}, "mean_basin_volumes_Å3": {"Ag": 17.3, "Zn": 13.9}}, "structure": {"cell": {"a": 8.642, "c": 4.075}, "sites": [["Ag", "8h", 0.336, 0.336, 0], ["Ag", "8i", 0.3309, 0, 0], ["Zn", "2a", 0, 0, 0]], "relaxed_in": "r²SCAN", "starting_structure": "a calculated one from the Alexandria database"}, "ground_state": {"method": "r²SCAN", "program": "our DFT code", "energy_above_hull_meV_per_atom": 8, "magnetic_order": "none"}, "run_times": {"this_property": ["Our DFT code, r²SCAN single point with Bader charges (9 atoms, 648 k-points): 26 s on 4 vCPUs (AMD EPYC)."]}}